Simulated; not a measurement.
{"formula": "CaMgZn", "space_group": "P2_1/c", "property": "Bader charges", "method": {"name": "r²SCAN, with Bader's analysis of the density", "program": "our DFT code", "known_error": "In our tests on over 100 crystals, our DFT code's and VASP's mean charges of an element differed by 0.01 e in the median, and by about 0.3 e at most, in perchlorates, where our DFT code's match a calculation with all the electrons."}, "notes": ["A Bader charge is not an oxidation state: in a salt it's usually smaller, and in an alloy it also counts how the atoms share the space.", "Our own script averages the atoms' charges, and gives any maximum of the density on a bond between two like atoms of a non-metal or metalloid to those atoms.", "Electrons between the atoms, as in an electride, count as an atom's unless the density has a maximum there."], "values": {"mean_charges_e": {"Ca": 1.31, "Mg": 0.82, "Zn": -2.14}, "mean_basin_volumes_Å3": {"Ca": 16.5, "Mg": 16.6, "Zn": 41.4}}, "structure": {"cell": {"a": 6.663, "b": 5.873, "c": 8.173, "beta": 111.32}, "sites": [["Ca", "4e", 0.1701, 0.1085, 0.3708], ["Mg", "4e", 0.4166, 0.6085, 0.3013], ["Zn", "4e", 0.1789, 0.6024, 0.5246]], "relaxed_in": "r²SCAN", "starting_structure": "a calculated one from the Alexandria database"}, "ground_state": {"method": "r²SCAN", "program": "our DFT code", "energy_above_hull_meV_per_atom": 25, "magnetic_order": "none"}, "notes_on_the_results": {"notes": ["The remaining notes are on the crystal's structure and ground state.", "Another structure of this formula, one from Alexandria in space group Pnma, lies 8 meV per atom below the crystal."]}, "run_times": {"this_property": ["Our DFT code, r²SCAN single point with Bader charges (12 atoms, 288 k-points): 16 s on 16 vCPUs (Intel Xeon)."]}}